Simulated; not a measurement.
{"series": "The resistance that guests add to the Σ3 (112)[1-10] symmetric tilt boundary of CoSi2 (fluorite)", "what_changes": "the guest", "about": "These values are gathered from the members' own records, and the series may have further members that aren't given here. A pair of members is compared in the methods that have both. The methods disagree on it if two put it in opposite orders, each by more than any stated margin, and it's otherwise too close to tell if one is within that margin. Signs are counted likewise. A percentage is null where the mean size is within the margin. Agreement between methods doesn't show that they're right.", "quantities": [{"quantity": "the added specific resistance at 0.96 guests per nm², in fΩ m²", "methods_and_checks": [{"for": ["Al in place of Co", "Al in place of Si", "B in place of Si", "C as an interstitial", "C in place of Si", "Cl in place of Co", "Cl in place of Si", "Cu in place of Co", "Cu in place of Si", "F as an interstitial", "H as an interstitial", "O as an interstitial", "P in place of Co", "P in place of Si", "Ru in place of Co", "S in place of Co", "S in place of Si", "Si in place of Co", "Ti in place of Co", "Ti in place of Si", "W in place of Co"], "about": "Landauer transmission from plane-wave DFT, in r²SCAN, PBEsol and LAK (the meta-GGA of Lebeda, Aschebrock and Kümmel), across one flat, ordered boundary that r²SCAN relaxed from potentials' proposals. The resistance leaves out the perfect crystals' ballistic one. We found no usable measurement of what a known amount of an impurity adds to a boundary's resistance. On elemental metals' clean boundaries this method missed its lab check, as in earlier studies, since real polycrystals resisted up to several times as much. The guests are an ordered array, relaxed from the lowest site that a dilute search found."}, {"for": ["Co in place of Si", "Mn in place of Co", "Mn in place of Si"], "about": "The resistance leaves out the perfect crystals' ballistic one. We found no usable measurement of what a known amount of an impurity adds to a boundary's resistance. On elemental metals' clean boundaries this method missed its lab check, as in earlier studies, since real polycrystals resisted up to several times as much. The guests are an ordered array, relaxed from the lowest site that a dilute search found."}], "members": [{"member": "Al in place of Co", "note": "The clean boundary has 1.71 fΩ m² in r²SCAN. In r²SCAN and PBEsol and LAK this cell or the clean one lacks the second, refined self-consistent run, so their difference is less sure.", "r²SCAN": -0.21, "PBEsol": -0.17, "LAK": -0.24}, {"member": "Al in place of Si", "note": "The clean boundary has 1.71 fΩ m² in r²SCAN. In r²SCAN and PBEsol and LAK this cell or the clean one lacks the second, refined self-consistent run, so their difference is less sure.", "r²SCAN": 0.08, "PBEsol": 0.07, "LAK": 0.08}, {"member": "B in place of Si", "note": "The clean boundary has 1.71 fΩ m² in r²SCAN. In r²SCAN and PBEsol and LAK this cell or the clean one lacks the second, refined self-consistent run, so their difference is less sure.", "r²SCAN": 0.08, "PBEsol": 0.1, "LAK": 0.07}, {"member": "C as an interstitial", "note": "The clean boundary has 1.71 fΩ m² in r²SCAN. In r²SCAN and PBEsol and LAK this cell or the clean one lacks the second, refined self-consistent run, so their difference is less sure.", "r²SCAN": 0.06, "PBEsol": 0.09, "LAK": 0.04}, {"member": "C in place of Si", "note": "The clean boundary has 1.71 fΩ m² in r²SCAN. In r²SCAN and PBEsol and LAK this cell or the clean one lacks the second, refined self-consistent run, so their difference is less sure.", "r²SCAN": 0.15, "PBEsol": 0.17, "LAK": 0.13}, {"member": "Cl in place of Co", "note": "The clean boundary has 1.71 fΩ m² in r²SCAN. In r²SCAN and PBEsol and LAK this cell or the clean one lacks the second, refined self-consistent run, so their difference is less sure.", "r²SCAN": 0.34, "PBEsol": 0.34, "LAK": 0.33}, {"member": "Cl in place of Si", "note": "The clean boundary has 1.71 fΩ m² in r²SCAN. In r²SCAN and PBEsol and LAK this cell or the clean one lacks the second, refined self-consistent run, so their difference is less sure.", "r²SCAN": -0.39, "PBEsol": -0.37, "LAK": -0.42}, {"member": "Co in place of Si", "r²SCAN": 0.07, "PBEsol": 0.04, "LDA": 0.02}, {"member": "Cu in place of Co", "note": "The clean boundary has 1.71 fΩ m² in r²SCAN. In r²SCAN and PBEsol and LAK this cell or the clean one lacks the second, refined self-consistent run, so their difference is less sure.", "r²SCAN": -0.01, "PBEsol": -0.01, "LAK": -0.01}, {"member": "Cu in place of Si", "note": "The clean boundary has 1.71 fΩ m² in r²SCAN. In r²SCAN and PBEsol and LAK this cell or the clean one lacks the second, refined self-consistent run, so their difference is less sure.", "r²SCAN": 0.05, "PBEsol": 0.05, "LAK": 0.06}, {"member": "F as an interstitial", "note": "The clean boundary has 1.71 fΩ m² in r²SCAN. In r²SCAN and PBEsol and LAK this cell or the clean one lacks the second, refined self-consistent run, so their difference is less sure.", "r²SCAN": 0.1, "PBEsol": 0.09, "LAK": 0.11}, {"member": "H as an interstitial", "note": "The clean boundary has 1.71 fΩ m² in r²SCAN. In r²SCAN and PBEsol and LAK this cell or the clean one lacks the second, refined self-consistent run, so their difference is less sure.", "r²SCAN": -0.1, "PBEsol": -0.1, "LAK": -0.11}, {"member": "Mn in place of Co", "r²SCAN": 0.17, "PBEsol": 0.16, "LDA": 0.14}, {"member": "Mn in place of Si", "r²SCAN": 0.09, "PBEsol": 0.12, "LDA": 0.12}, {"member": "O as an interstitial", "note": "The clean boundary has 1.71 fΩ m² in r²SCAN. In r²SCAN and PBEsol and LAK this cell or the clean one lacks the second, refined self-consistent run, so their difference is less sure.", "r²SCAN": 0.19, "PBEsol": 0.19, "LAK": 0.21}, {"member": "P in place of Co", "note": "The clean boundary has 1.71 fΩ m² in r²SCAN. In r²SCAN and PBEsol and LAK this cell or the clean one lacks the second, refined self-consistent run, so their difference is less sure.", "r²SCAN": -0.32, "PBEsol": -0.28, "LAK": -0.38}, {"member": "P in place of Si", "note": "The clean boundary has 1.71 fΩ m² in r²SCAN. In r²SCAN the guest hardly binds to this boundary, if at all, so it wouldn't gather there. Its site lies 1.2 Å from the plane. In r²SCAN and PBEsol and LAK this cell or the clean one lacks the second, refined self-consistent run, so their difference is less sure.", "r²SCAN": 0.03, "PBEsol": 0.03, "LAK": 0.03}, {"member": "Ru in place of Co", "note": "The clean boundary has 1.71 fΩ m² in r²SCAN. In r²SCAN and PBEsol and LAK this cell or the clean one lacks the second, refined self-consistent run, so their difference is less sure.", "r²SCAN": 0.12, "PBEsol": 0.11, "LAK": 0.14}, {"member": "S in place of Co", "note": "The clean boundary has 1.71 fΩ m² in r²SCAN. In r²SCAN and PBEsol and LAK this cell or the clean one lacks the second, refined self-consistent run, so their difference is less sure.", "r²SCAN": -0.24, "PBEsol": -0.21, "LAK": -0.29}, {"member": "S in place of Si", "note": "The clean boundary has 1.71 fΩ m² in r²SCAN. In r²SCAN and PBEsol and LAK this cell or the clean one lacks the second, refined self-consistent run, so their difference is less sure.", "r²SCAN": -0.26, "PBEsol": -0.24, "LAK": -0.29}, {"member": "Si in place of Co", "note": "The clean boundary has 1.71 fΩ m² in r²SCAN. In r²SCAN and PBEsol and LAK this cell or the clean one lacks the second, refined self-consistent run, so their difference is less sure.", "r²SCAN": -0.45, "PBEsol": -0.4, "LAK": -0.5}, {"member": "Ti in place of Co", "note": "The clean boundary has 1.71 fΩ m² in r²SCAN. In r²SCAN and PBEsol and LAK this cell or the clean one lacks the second, refined self-consistent run, so their difference is less sure.", "r²SCAN": 0.07, "PBEsol": 0.1, "LAK": 0.05}, {"member": "Ti in place of Si", "note": "The clean boundary has 1.71 fΩ m² in r²SCAN. In r²SCAN and PBEsol and LAK this cell or the clean one lacks the second, refined self-consistent run, so their difference is less sure.", "r²SCAN": 0.15, "PBEsol": 0.13, "LAK": 0.18}, {"member": "W in place of Co", "note": "The clean boundary has 1.71 fΩ m² in r²SCAN. In r²SCAN and PBEsol and LAK this cell or the clean one lacks the second, refined self-consistent run, so their difference is less sure.", "r²SCAN": 0.37, "PBEsol": 0.34, "LAK": 0.41}], "agreement": {"margin": 0.051, "PBEsol against r²SCAN": {"on_each_member's_sign": {"agree": 20, "disagree": 0, "too_close_to_tell": 4}, "on_each_pair's_order": {"agree": 210, "disagree": 0, "too_close_to_tell": 66}, "mean_difference": 0.00875, "mean_absolute_difference_as_percent_of_the_mean_size": 11.0, "mean_absolute_difference_in_changes_between_members_as_percent_of_their_mean_size": 10.9}, "LAK against r²SCAN": {"on_each_member's_sign": {"agree": 16, "disagree": 0, "too_close_to_tell": 5}, "on_each_pair's_order": {"agree": 171, "disagree": 0, "too_close_to_tell": 39}, "mean_difference": -0.01, "mean_absolute_difference_as_percent_of_the_mean_size": 12.5, "mean_absolute_difference_in_changes_between_members_as_percent_of_their_mean_size": 12.1}, "LDA against r²SCAN": {"on_each_member's_sign": {"agree": 2, "disagree": 0, "too_close_to_tell": 1}, "on_each_pair's_order": {"agree": 1, "disagree": 0, "too_close_to_tell": 2}, "mean_difference": -0.0167, "mean_absolute_difference_as_percent_of_the_mean_size": 33.3, "mean_absolute_difference_in_changes_between_members_as_percent_of_their_mean_size": 80.0}}}, {"quantity": "the added specific resistance at 2.89 guests per nm², in fΩ m²", "methods_and_checks": [{"for": ["Al in place of Co", "Al in place of Si", "B in place of Si", "C in place of Si", "Cl in place of Co", "Cl in place of Si", "Cu in place of Co", "Cu in place of Si", "F as an interstitial", "H as an interstitial", "P in place of Co", "P in place of Si", "Ru in place of Co", "S in place of Co", "S in place of Si", "Si in place of Co", "Ti in place of Co", "Ti in place of Si", "W in place of Co"], "about": "Landauer transmission from plane-wave DFT, in r²SCAN, PBEsol and LAK (the meta-GGA of Lebeda, Aschebrock and Kümmel), across one flat, ordered boundary that r²SCAN relaxed from potentials' proposals. The resistance leaves out the perfect crystals' ballistic one. We found no usable measurement of what a known amount of an impurity adds to a boundary's resistance. On elemental metals' clean boundaries this method missed its lab check, as in earlier studies, since real polycrystals resisted up to several times as much. The guests are an ordered array, relaxed from the lowest site that a dilute search found."}, {"for": ["Co in place of Si", "Mn in place of Co", "Mn in place of Si"], "about": "The resistance leaves out the perfect crystals' ballistic one. We found no usable measurement of what a known amount of an impurity adds to a boundary's resistance. On elemental metals' clean boundaries this method missed its lab check, as in earlier studies, since real polycrystals resisted up to several times as much. The guests are an ordered array, relaxed from the lowest site that a dilute search found."}], "members": [{"member": "Al in place of Co", "note": "The clean boundary has 1.71 fΩ m² in r²SCAN. From its start at the searched site the grains slid by 0.8 Å, and neighbours' distances changed by up to 0.8 Å. So the boundary has changed its form, and the added resistance includes that. In r²SCAN and PBEsol and LAK this cell or the clean one lacks the second, refined self-consistent run, so their difference is less sure.", "r²SCAN": -0.18, "PBEsol": -0.15, "LAK": -0.19}, {"member": "Al in place of Si", "note": "The clean boundary has 1.71 fΩ m² in r²SCAN. In r²SCAN and PBEsol and LAK this cell or the clean one lacks the second, refined self-consistent run, so their difference is less sure.", "r²SCAN": 0.16, "PBEsol": 0.15, "LAK": 0.18}, {"member": "B in place of Si", "note": "The clean boundary has 1.71 fΩ m² in r²SCAN. In r²SCAN and PBEsol and LAK this cell or the clean one lacks the second, refined self-consistent run, so their difference is less sure.", "r²SCAN": 0.2, "PBEsol": 0.24, "LAK": 0.16}, {"member": "C in place of Si", "note": "The clean boundary has 1.71 fΩ m² in r²SCAN. From its start at the searched site the grains slid by 0.1 Å, and neighbours' distances changed by up to 0.8 Å. So the boundary has changed its form, and the added resistance includes that. In r²SCAN and PBEsol and LAK this cell or the clean one lacks the second, refined self-consistent run, so their difference is less sure.", "r²SCAN": 0.99, "PBEsol": 0.96, "LAK": 1.05}, {"member": "Cl in place of Co", "note": "The clean boundary has 1.71 fΩ m² in r²SCAN. From its start at the searched site the grains slid by 0.6 Å, and neighbours' distances changed by up to 0.9 Å. So the boundary has changed its form, and the added resistance includes that. In r²SCAN and PBEsol and LAK this cell or the clean one lacks the second, refined self-consistent run, so their difference is less sure.", "r²SCAN": 0.68, "PBEsol": 0.59, "LAK": 0.73}, {"member": "Cl in place of Si", "note": "The clean boundary has 1.71 fΩ m² in r²SCAN. From its start at the searched site the grains slid by 0.6 Å, and neighbours' distances changed by up to 0.6 Å. So the boundary has changed its form, and the added resistance includes that. In r²SCAN and PBEsol and LAK this cell or the clean one lacks the second, refined self-consistent run, so their difference is less sure.", "r²SCAN": 0.06, "PBEsol": 0.08, "LAK": 0.03}, {"member": "Co in place of Si", "r²SCAN": 0.29, "PBEsol": 0.46, "LDA": 0.45}, {"member": "Cu in place of Co", "note": "The clean boundary has 1.71 fΩ m² in r²SCAN. From its start at the searched site the grains slid by 0.4 Å, and neighbours' distances changed by up to 0.4 Å. So the boundary has changed its form, and the added resistance includes that. In r²SCAN and PBEsol and LAK this cell or the clean one lacks the second, refined self-consistent run, so their difference is less sure.", "r²SCAN": -0.41, "PBEsol": -0.37, "LAK": -0.46}, {"member": "Cu in place of Si", "note": "The clean boundary has 1.71 fΩ m² in r²SCAN. In r²SCAN and PBEsol and LAK this cell or the clean one lacks the second, refined self-consistent run, so their difference is less sure.", "r²SCAN": -0.01, "PBEsol": 0.02, "LAK": 0.0}, {"member": "F as an interstitial", "note": "The clean boundary has 1.71 fΩ m² in r²SCAN. In r²SCAN and PBEsol and LAK this cell or the clean one lacks the second, refined self-consistent run, so their difference is less sure.", "r²SCAN": 1.18, "PBEsol": 1.09, "LAK": 1.29}, {"member": "H as an interstitial", "note": "The clean boundary has 1.71 fΩ m² in r²SCAN. From its start at the searched site the grains slid by 0.7 Å, and neighbours' distances changed by up to 0.6 Å. So the boundary has changed its form, and the added resistance includes that. In r²SCAN and PBEsol and LAK this cell or the clean one lacks the second, refined self-consistent run, so their difference is less sure.", "r²SCAN": -0.62, "PBEsol": -0.56, "LAK": -0.68}, {"member": "Mn in place of Co", "r²SCAN": 0.43, "PBEsol": 0.56, "LDA": 0.57}, {"member": "Mn in place of Si", "r²SCAN": 0.31, "PBEsol": 0.4, "LDA": 0.42}, {"member": "P in place of Co", "note": "The clean boundary has 1.71 fΩ m² in r²SCAN. From its start at the searched site the grains slid by 0.4 Å, and neighbours' distances changed by up to 0.4 Å. So the boundary has changed its form, and the added resistance includes that. In r²SCAN and PBEsol and LAK this cell or the clean one lacks the second, refined self-consistent run, so their difference is less sure.", "r²SCAN": 0.4, "PBEsol": 0.36, "LAK": 0.41}, {"member": "P in place of Si", "note": "The clean boundary has 1.71 fΩ m² in r²SCAN. In r²SCAN the guest hardly binds to this boundary, if at all, so it wouldn't gather there. Its site lies 1.2 Å from the plane. In r²SCAN and PBEsol and LAK this cell or the clean one lacks the second, refined self-consistent run, so their difference is less sure.", "r²SCAN": 0.21, "PBEsol": 0.19, "LAK": 0.24}, {"member": "Ru in place of Co", "note": "The clean boundary has 1.71 fΩ m² in r²SCAN. In r²SCAN and PBEsol and LAK this cell or the clean one lacks the second, refined self-consistent run, so their difference is less sure.", "r²SCAN": 0.16, "PBEsol": 0.14, "LAK": 0.2}, {"member": "S in place of Co", "note": "The clean boundary has 1.71 fΩ m² in r²SCAN. In r²SCAN and PBEsol and LAK this cell or the clean one lacks the second, refined self-consistent run, so their difference is less sure.", "r²SCAN": 0.89, "PBEsol": 0.77, "LAK": 0.97}, {"member": "S in place of Si", "note": "The clean boundary has 1.71 fΩ m² in r²SCAN. From its start at the searched site the grains slid by 0.5 Å, and neighbours' distances changed by up to 0.3 Å. So the boundary has changed its form, and the added resistance includes that. In r²SCAN and PBEsol and LAK this cell or the clean one lacks the second, refined self-consistent run, so their difference is less sure.", "r²SCAN": -0.34, "PBEsol": -0.29, "LAK": -0.39}, {"member": "Si in place of Co", "note": "The clean boundary has 1.71 fΩ m² in r²SCAN. From its start at the searched site the grains slid by 0.5 Å, and neighbours' distances changed by up to 0.5 Å. So the boundary has changed its form, and the added resistance includes that. In r²SCAN and PBEsol and LAK this cell or the clean one lacks the second, refined self-consistent run, so their difference is less sure.", "r²SCAN": 0.12, "PBEsol": 0.12, "LAK": 0.12}, {"member": "Ti in place of Co", "note": "The clean boundary has 1.71 fΩ m² in r²SCAN. In r²SCAN and PBEsol and LAK this cell or the clean one lacks the second, refined self-consistent run, so their difference is less sure.", "r²SCAN": 0.23, "PBEsol": 0.28, "LAK": 0.18}, {"member": "Ti in place of Si", "note": "The clean boundary has 1.71 fΩ m² in r²SCAN. In r²SCAN and PBEsol and LAK this cell or the clean one lacks the second, refined self-consistent run, so their difference is less sure.", "r²SCAN": -0.03, "PBEsol": 0.0, "LAK": -0.03}, {"member": "W in place of Co", "note": "The clean boundary has 1.71 fΩ m² in r²SCAN. From its start at the searched site the grains slid by 0.6 Å, and neighbours' distances changed by up to 0.4 Å. So the boundary has changed its form, and the added resistance includes that. In r²SCAN and PBEsol and LAK this cell or the clean one lacks the second, refined self-consistent run, so their difference is less sure.", "r²SCAN": 1.11, "PBEsol": 1.1, "LAK": 1.08}], "agreement": {"margin": 0.051, "PBEsol against r²SCAN": {"on_each_member's_sign": {"agree": 20, "disagree": 0, "too_close_to_tell": 2}, "on_each_pair's_order": {"agree": 213, "disagree": 1, "too_close_to_tell": 17}, "mean_difference": 0.0141, "mean_absolute_difference_as_percent_of_the_mean_size": 13.0, "mean_absolute_difference_in_changes_between_members_as_percent_of_their_mean_size": 14.3}, "LAK against r²SCAN": {"on_each_member's_sign": {"agree": 16, "disagree": 0, "too_close_to_tell": 3}, "on_each_pair's_order": {"agree": 155, "disagree": 0, "too_close_to_tell": 16}, "mean_difference": 0.00474, "mean_absolute_difference_as_percent_of_the_mean_size": 9.1, "mean_absolute_difference_in_changes_between_members_as_percent_of_their_mean_size": 9.6}, "LDA against r²SCAN": {"on_each_member's_sign": {"agree": 3, "disagree": 0}, "on_each_pair's_order": {"agree": 2, "disagree": 0, "too_close_to_tell": 1}, "mean_difference": 0.137, "mean_absolute_difference_as_percent_of_the_mean_size": 39.8, "mean_absolute_difference_in_changes_between_members_as_percent_of_their_mean_size": 35.7}}}]}